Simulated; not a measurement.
{"formula": "Pa3Rh3Sb4", "space_group": "I-43d", "property": "point defect", "of": {"defect": "N on Sb's site"}, "method": {"name": "HSE06 supercell at one k-point, with the atoms held where r²SCAN left them after a search in PBEsol, and corrected for its size", "program": "VASP 6.6.1, with our DFT code for the band gap and the permittivities, and pydefect 0.10.1 for the correction"}, "notes": ["The remaining notes are on the crystal's structure and ground state.", "Few compounds of Pa have been made, so a missing competing phase is likelier than usual."], "caution": "Some of these results are doubtful; see the notes after them.", "structure": {"cell": {"a": 9.608}, "sites": [["Pa", "12a", 0.375, 0, 0.25], ["Rh", "12b", 0.875, 0, 0.25], ["Sb", "16c", 0.0854, 0.0854, 0.0854]], "relaxed_in": "r²SCAN", "starting_structure": "a calculated one from the Alexandria database"}, "values": {"host_band_gap_eV": 0.91, "stable_charges": null, "transition_levels": [{"charges": "+2/0", "above_valence_band_eV": null, "below_conduction_band_eV": null}, {"charges": "0/-3", "above_valence_band_eV": null, "below_conduction_band_eV": null}]}, "ground_state": {"method": "r²SCAN", "program": "our DFT code", "energy_above_hull_meV_per_atom": 0, "magnetic_order": "none"}, "notes_on_the_results": {"notes": ["Charges from +2 to −4 were calculated, in a supercell of 60 atoms whose images lie 9.6 Å apart. There, at one mean-value k-point, away from Γ, VASP relaxed 31 defect structures with PBEsol, and then, with r²SCAN, the best at each charge that the defect held. A relaxation stops, often at its first step in the second functional, once it is predicted to gain under 4 meV more in the first or 8 meV in the second, and that gain is counted. One that runs out of steps may have up to 50 meV left. The size correction (after Kumagai and Oba) uses a static permittivity of 54.", "VASP then ran HSE06 on five of the defect's structures and on the perfect cell, with the atoms held. Those are the states that were stable in r²SCAN or might become so, and the hybrid hasn't tested any other charge. The valence-band top is the perfect cell's highest level, moved by r²SCAN's step from its k-point to the true top, and the gap of 0.9 eV is HSE06's by our DFT code. These values leave out spin–orbit coupling, which narrows the ground state's gap by 0.08 eV.", "As the Fermi level rises through the gap, the defect's charge seems to go from +2 to 0, then −3. (+2/0) isn't settled: at a charge of +1, its electron might trap itself in so polar a crystal, and no distortion that would trap it was calculated. Whatever that state's energy, the charges +2 and 0 cross 0.46 eV above the valence-band top and 0.45 eV below the conduction-band bottom. The charge of 0 may not be stable at all, since the state at a charge of +1 may lie lower. (0/−3) isn't settled, and came out 0.51 eV above the valence-band top and 0.40 eV below the conduction-band bottom. It takes more than one electron at once, but there the charge −1 lies 0.10 eV higher and −2 lies 0.08 eV higher, so near that a negative U isn't shown.", "Counting from the valence-band top, the study from r²SCAN's energies, in the same gap, has (+2/0) unsettled at 0.47 eV; (0/−2) at 0.59 eV; (−2/−3) at 0.63 eV. Not all of that study's levels are settled.", "At a charge of 0, with two unpaired electrons and 45% of the atoms' spin on two Pa, it has 3 Pa at 2.31 Å and 1 Sb at 2.30 Å, where Sb had 3 Rh at 2.69 Å (of which 3 Rh are now 3.21 to 3.24 Å away), and lies 2.3 Å off the site. At a charge of +2, it has 1 Sb at 2.31 Å and 3 Pa at 2.32 Å, where Sb had 3 Rh at 2.69 Å (of which 3 Rh are now 3.22 to 3.25 Å away), and lies 2.3 Å off the site. At a charge of −3, with three unpaired electrons and 89% of the atoms' spin on three Pa, it has 3 Pa at 2.23 Å, where Sb had 3 Rh at 2.69 Å (of which 3 Rh are now 3.44 Å away), and lies 1.4 Å off the site.", "At a charge of −3, HSE06 leaves a force of 0.8 eV/Å, net of any in the perfect cell, on an atom, so that state might gain up to some tenths of an eV by relaxing.", "Much of the conduction-band bottom lies on Pa, whose 5f levels r²SCAN misplaces, so the defect's levels are less sure than usual.", "Each charge's spin was chosen at a k-point that splits degenerate levels, and in PBEsol unless another came close there, so a higher one may be the true one. At a charge of 0 and +2 it has moved so far that it is really an interstitial beside a vacancy. An electron that might trap itself beside it wasn't sought. Only the nearest neighbours are listed, so longer bonds may be left out.", "In r²SCAN another spin lay about as low at a charge of −3. The hybrid wasn't run with that spin, so such a charge may be more stable than it seems here.", "The remaining notes are on the crystal's structure and ground state.", "The ground state's band edges weren't searched for again with spin–orbit coupling, so its gap with that may be too wide.", "In r²SCAN, a gap as narrow as this crystal's is often half the real one, or less."], "on_the_method": {"known_error": "This sort of defect wasn't checked systematically, but donors' levels deeper than 0.1 eV were 0.3 eV from measured ones on average, and anion vacancies' 0.5 eV."}}, "run_times": {"this_property": ["Our DFT code, r²SCAN single point (20 atoms, 3×3×3 k-mesh): 23 s on 4 vCPUs (Intel Xeon).", "Our DFT code, HSE06 single point with band energies (20 atoms, 32 k-points, bands at 3 k-points): 2.8 min on 16 vCPUs (AMD EPYC).", "Our DFT code, r²SCAN single point with band energies (20 atoms, 4×4×4 k-mesh, bands at 4 k-points): 54 s on 4 vCPUs (Intel Xeon).", "Our DFT code, r²SCAN DFPT Γ-point phonons, permittivity and Born charges with their ground state (20 atoms, 5×5×5 k-mesh, 8×8×8 k-mesh for the field's response in a reduced basis): 22 min on 32 vCPUs (Intel Xeon).", "pydefect, finite-size charge corrections, 38 runs: 1 to 5 s each on 4 vCPUs, summing to 1.7 min.", "Its runs, timed or not, include those on the perfect crystal, and the semilocal search for the defect's structures."]}}